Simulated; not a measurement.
{"formula": "Ba2YGaTe5", "space_group": "Cmc2_1", "property": "relaxed structure and ground state", "method": {"name": "rVV10", "program": "VASP 6.6.1", "in_general": "The crystal is relaxed with density functional theory in VASP, a plane-wave PAW code, using rVV10, a nonlocal van der Waals functional, with spin. DFT starts from a learned potential's guess (PET-MAD or PET-OMat) where that lies near the starting structure, and from the starting structure too where the guess goes far. A few collinear magnetic orders are tried wherever a moment survives, and the relaxation keeps the starting symmetry unless such an order lowers it. All this is at 0 K, for perfectly ordered crystals, without zero-point energy, spin–orbit coupling or a Hubbard U. VASP gives the energies, forces and stresses, and our own optimiser moves the atoms and the cell, with the stress corrected for the finite cutoff.", "caveats": ["Spin–orbit coupling, which is left out, may narrow or close this gap. In our tests on 257 tellurides, pooled over methods from PBE and r²SCAN to hybrids and G₀W₀, it took 0.2 eV off the gap in the median, and up to 0.6."]}, "structure": {"cell": {"a": 4.53, "b": 20.378, "c": 14.226}, "sites": [["Ba", "4a", 0, 0.1202, 0], ["Ba", "4a", 0, 0.1285, 0.3627], ["Y", "4a", 0, 0.2054, 0.6634], ["Ga", "4a", 0, 0.4429, 0.2575], ["Te", "4a", 0, 0.0445, 0.646], ["Te", "4a", 0, 0.2952, 0.0179], ["Te", "4a", 0, 0.3131, 0.3179], ["Te", "4a", 0, 0.3531, 0.68], ["Te", "4a", 0, 0.4967, 0.9214]], "relaxed_in": "rVV10", "starting_structure": "a measured one from the Crystallography Open Database", "before_relaxation": {"space_group": "Cmc2_1", "cell": {"a": 4.441, "b": 20.035, "c": 14.053}, "sites": [["Ba", "4a", 0, 0.1209, 0], ["Ba", "4a", 0, 0.1275, 0.3618], ["Y", "4a", 0, 0.2049, 0.6622], ["Ga", "4a", 0, 0.4413, 0.2583], ["Te", "4a", 0, 0.0449, 0.6501], ["Te", "4a", 0, 0.296, 0.0171], ["Te", "4a", 0, 0.3128, 0.3164], ["Te", "4a", 0, 0.3527, 0.6797], ["Te", "4a", 0, 0.4982, 0.919]]}}, "values": {"volume_Å3_per_atom": 36.48, "density_g_per_cm3": 5.42, "formation_energy_eV_per_atom": -1.311, "band_gap_eV": 0.23, "least_direct_gap_eV": 0.23, "magnetic_order": "none"}, "measured": ["Measured at 153 K: a = 4.441 Å, b = 20.035 Å and c = 14.053 Å (Yin et al., Inorganic Chemistry, 2012; COD 4330899). The relaxed volume is 5.0% larger. In the measured cell, the relaxed fractional coordinates put every atom within 0.07 Å of its measured place."], "notes_on_the_results": {"notes": ["Relaxed Ba₂YGaTe₅: space group Cmc2_1, 18 atoms in the primitive cell, 36.48 Å³ per atom, 5.42 g/cm³", "Neighbours: Ba1 has 8 Te at 3.46 to 3.95 Å. Ba2 has 7 Te at 3.47 to 3.82 Å [1 more Te at 4.38 Å]. Y has 6 Te at 3.02 to 3.29 Å [YTe₆ octahedron, angles 86 to 95°]. Ga has 4 Te (1 at 2.64 and 3 at 2.78 Å) [GaTe₄ tetrahedron, angles 100 to 118°]. Te1 has 2 Ga at 2.78 Å (109° apart), 1 Y at 3.29 Å and 1 Ba at 3.95 Å. Te2 has 2 Y at 3.07 Å (95° apart) and 3 Ba (2 at 3.52 and 1 at 3.58 Å). Te3 has 1 Ga at 2.78 Å, 2 Y at 3.18 Å and 3 Ba (2 at 3.70 and 1 at 3.82 Å). Te4 has 1 Y at 3.02 Å and 4 Ba (2 at 3.46 and 2 at 3.47 Å). Te5 has 1 Ga at 2.64 Å and 4 Ba (2 at 3.51 and 2 at 3.57 Å).", "Formation energy: −1.311 eV per atom, from bcc Ba (space group Im-3m), hcp Y (space group P6_3/mmc), α-Ga (space group Cmce) and trigonal Te (space group P3_121).", "Magnetism: no moments survive from a start with parallel spins.", "Band gap (rVV10): 0.23 eV, direct, at Γ. Spin–orbit coupling, which is left out, may narrow or close this gap. In our tests on 257 tellurides, pooled over methods from PBE and r²SCAN to hybrids and G₀W₀, it took 0.2 eV off the gap in the median, and up to 0.6."]}, "run_times": {"this_calculation": ["VASP, rVV10 single point, 2 runs (18 atoms): 5.2 min (10 k-points, spin-polarised, light settings) and 6.5 min (80 k-points) on 32 vCPUs (AMD EPYC).", "The learned potential PET-OMat, finite-difference Hessian to precondition DFT's relaxation, 2 runs (18 atoms): 9 to 10 s each on 4 vCPUs (Intel Xeon).", "VASP, rVV10 relaxation, 2 runs (18 atoms): 15 min (20 k-points, 5 steps) and 30 min (40 k-points, 8 steps) on 32 vCPUs (AMD EPYC).", "VASP, rVV10 single point with band energies (18 atoms, 40 k-points, bands at 82 k-points): 9.1 min on 32 vCPUs (AMD EPYC).", "Together these used 35 vCPU-hours."]}}